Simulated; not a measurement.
{"formula": "Gd2GeO5", "space_group": "C2/c", "property": "magnetic ground state among collinear orders", "method": {"name": "r²SCAN", "program": "dft", "known_error": "On compounds whose moments are Gd's in our tests, it told rightly whether a magnet has a net moment or is an antiferromagnet in 74 of 88, and gave a net moment to 14 of the 68 antiferromagnets. Its competing phases and elements may have used one too. Put on one zero, their energies agreed within 0.13 meV per atom in nine of ten, but about one magnetic run in fifty ended in another state."}, "notes": ["The moments are spins alone, and a site's is that within a sphere whose radius is about 0.4 of its atom's shortest bond.", "A label such as Gd1 counts that element's sites, in the structure's order.", "The gap in r²SCAN is typically 20 to 30% too narrow, by our tests."], "caution": "Some of these results are doubtful; see the notes after them.", "values": {"magnetic_order": "antiferromagnetic", "kind_of_order_is_decided_in_this_method": true, "net_moment_μB_per_formula_unit": 0.0, "site_moments_μB": {"Gd1": [6.85, -6.85], "Gd2": [6.84, -6.84]}, "list_of_orders": [{"order": "the ground state's order (spins opposed in all of the Gd1–Gd2 pairs at 3.49 Å, all of the Gd2–Gd2 pairs at 3.54 Å, all at 3.72 Å and none of the Gd1–Gd2 pairs at 4.22 Å)", "energy_meV_per_magnetic_atom": -3.1}, {"order": "spins opposed in all of the Gd1–Gd2 pairs at 3.49 Å, all of the Gd2–Gd2 pairs at 3.54 Å, none at 3.72 Å and none of the Gd1–Gd2 pairs at 4.22 Å", "energy_meV_per_magnetic_atom": -2.7}, {"order": "spins opposed in 3/4 of the Gd1–Gd2 pairs at 3.49 Å, all of the Gd2–Gd2 pairs at 3.54 Å, all at 3.72 Å and 1/4 of the Gd1–Gd2 pairs at 4.22 Å", "energy_meV_per_magnetic_atom": -2.5}, {"order": "parallel spins", "energy_meV_per_magnetic_atom": 0}]}, "structure": {"cell": {"a": 15.022, "b": 6.914, "c": 10.613, "beta": 121.88}, "sites": [["Gd", "8f", 0.0351, 0.2434, 0.4636], ["Gd", "8f", 0.1381, 0.1296, 0.8358], ["Ge", "8f", 0.1839, 0.4064, 0.3095], ["O", "8f", 0.0171, 0.0965, 0.8978], ["O", "8f", 0.0848, 0.4987, 0.6388], ["O", "8f", 0.1163, 0.2036, 0.3199], ["O", "8f", 0.198, 0.1513, 0.674], ["O", "8f", 0.203, 0.4299, 0.9473]], "relaxed_in": "r²SCAN", "starting_structure": "a calculated one from the Open Quantum Materials Database"}, "ground_state": {"method": "r²SCAN", "program": "dft", "energy_above_hull_meV_per_atom": 0}, "notes_on_the_results": {"notes": ["By their coarse meshes of k-points, the list's energies can be several meV off.", "Spins are opposed in all of the Gd1–Gd2 pairs at 3.49 Å and in all of the Gd2–Gd2 pairs at 3.54 Å. The spins form (1 0 −1) layers 1.1 to 1.5 Å apart, two up and two down.", "This is the lowest state found from 52 collinear starts. The list's distances and energies, per Gd, are from rougher runs with fewer k-points, on the structure relaxed from parallel spins. With the full k-points, and relaxed only where that promised a gain, this state lies 3.1 meV per Gd below parallel spins. Relaxing this order promised next to no gain, so its structure is the one to which the parallel start relaxed. The list leaves out further states, from −2.5 up."]}}